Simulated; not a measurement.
{"formula": "Cs2KAmCl6", "space_group": "Fm-3m", "property": "electric field gradients and quadrupole couplings", "method": {"name": "r²SCAN+rVV10", "program": "dft", "known_error": "In our tests on 74 crystals, none a known magnet or with a U, 83 quadrupole couplings lay typically 10% from the measured ones, but small ones can be far off, and in four salts with nearly degenerate d orbitals Fe's Mössbauer splittings were mostly 1.6 to 3 times too large."}, "notes": ["The gradients are for atoms at rest. Vzz is the tensor's principal value of largest size. A coupling is the size of eQVzz/h, for the isotope's tabulated quadrupole moment Q (Stone, IAEA, INDC(NDS)-0833, 2021).", "Spin–orbit coupling is left out, which can move the gradients at and beside Am. In our tests it moved some heavy elements' by next to nothing, and Bi's in Bi₂Se₃ by over half.", "The gradients are those of the magnetic state, whose order, uneven filling of the orbitals or slight distortion can give a site a gradient or an asymmetry that the structure's symmetry forbids. Where it makes a site's atoms differ, the largest is given. An NQR line leaves out the hyperfine field of that order, which would split it.", "The remaining notes are on the crystal's structure and ground state.", "Nearly all the compounds of Am from which the hull is built are copies of like elements' compounds, so a missing competing phase is likelier than usual.", "A partly filled 5f shell has several states in r²SCAN, and a calculation can end in one that is up to 0.1 eV per atom above the lowest, with another gap and another ranking of the magnetic orders. In our tests against measurement, r²SCAN bound trivalent americium too weakly, by about 0.8 eV for each Am atom, and tetravalent by 0.4. So it can make americium divalent where it really isn't.", "The ground state's moments on americium are the spins alone, without the orbital moments that spin–orbit coupling brings. In trivalent americium, the usual kind, the orbital moment cancels the spin, so americium may really have no moment.", "r²SCAN puts the filled 5f levels of americium too high and the empty ones too low, so the real gap may be much wider than r²SCAN's, as it was by 1.5 to 2 eV in our tests of three dioxides.", "With spin–orbit coupling a gap in r²SCAN+rVV10 is usually too narrow, so it needn't be nearer the real one than the gap without.", "r²SCAN+rVV10 can choose the wrong magnetic order, or give one to a crystal that really has none."], "caution": "The crystal's structure or ground state is in some doubt; see the notes after the results.", "values": {"sites": {"Cs": {"Vzz_1e21_V_per_m2": -0.33, "asymmetry": 0.0, "isotope": "133Cs", "quadrupole_coupling_size_MHz": 0.027, "highest_NQR_line_MHz": 0.006}, "K": {"Vzz_1e21_V_per_m2": 0.13, "asymmetry": 0.0, "isotope": "39K", "quadrupole_coupling_size_MHz": 0.189, "highest_NQR_line_MHz": 0.094}, "Am": {"Vzz_1e21_V_per_m2": null}, "Cl": {"Vzz_1e21_V_per_m2": 1.81, "asymmetry": 0.3, "Vzz_axis": "at 15° to its shortest bond (to Am)", "isotope": "35Cl", "quadrupole_coupling_size_MHz": 3.57, "highest_NQR_line_MHz": 1.81}}}, "structure": {"cell": {"a": 11.209}, "sites": [["Cs", "8c", 0.25, 0.25, 0.25], ["K", "4a", 0, 0, 0], ["Am", "4b", 0.5, 0.5, 0.5], ["Cl", "24e", 0.2605, 0, 0]], "relaxed_in": "r²SCAN+rVV10", "starting_structure": "a guess, made by putting other elements into another crystal's structure, with its cell estimated from like compounds, by learned potentials and a fit to DFT's volumes"}, "ground_state": {"method": "r²SCAN+rVV10", "program": "dft", "energy_above_hull_meV_per_atom": 30, "magnetic_order": "ferromagnetic", "kind_of_order_is_decided_in_this_method": false}, "notes_on_the_results": {"notes": ["In 10²¹ V/m², Vzz comes out as +2.71 (asymmetry 0.00) at Am. That isn't given as a value, since the f shell may be partly filled, and this calculation can't be relied on for which of its orbitals are filled.", "By Löwdin's projections, Cl's p orbital along the axis of Vzz holds 1.81 electrons, and the two across it 1.85 each on average. These counts move charge from anions to cations, so they compare only between sites with like neighbours, and to about 0.03 electron. In our tests an imbalance of under 0.2 electron followed the gradient poorly.", "The remaining notes are on the crystal's structure and ground state.", "The magnetic order is undecided, since the lowest states are too close to rank with confidence.", "A distortion to a lower symmetry strains the crystal by up to 1.5%, which is averaged out in the structure that is given."]}, "run_times": {"this_property": ["r²SCAN+rVV10 single point with electric field gradients (10 atoms, 5×5×5 k-mesh, spin-polarised): 20 s on 16 vCPUs (Intel Xeon).", "r²SCAN+rVV10 single point (10 atoms, 5×5×5 k-mesh, spin-polarised): 18 s on 16 vCPUs (Intel Xeon).", "Together these used 10 vCPU-minutes."]}}